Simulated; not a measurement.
{"formula": "BeSO4", "space_group": "I-4", "property": "Seebeck coefficient against doping and temperature", "of": {"carriers": "holes"}, "method": {"name": "Boltzmann equation at a constant relaxation time, on HSE06's bands with spin–orbit coupling, as our own script fitted them to its levels and r²SCAN's", "program": "The DFT code and BoltzTraP2 26.3.1", "known_error": "In our only tests with gaps over 1 eV in r²SCAN, on three oxides and TiCoSb, whose gaps reach 2.2 eV, it fell short of all 14 measured coefficients, typically by a third."}, "notes": ["BoltzTraP2 interpolated the bands from 131 k-points that symmetry leaves distinct, and misses further points near the edges by about 1 meV.", "Each mass is that of one parabolic band with as many holes and the same conductivity or Seebeck coefficient.", "The values without an axis are for grains of all orientations side by side.", "While one sign of carrier conducts, the coefficient depends on how the relaxation time changes with energy, and not on its length. The second set of values has scattering in proportion to the density of states, which in doped crystals missed measurements by more, nearly always falling short, and sometimes had the wrong sign.", "Doping only moves the Fermi level in the static crystal's bands, which is crude at 10²¹ per cm³. Phonon drag and polarons are left out, and whether the crystal can be so doped or so heated isn't calculated.", "The remaining notes are on the crystal's structure and ground state.", "The gap in r²SCAN is typically 20 to 30% too narrow, by our tests."], "caution": "Some of these results are doubtful; see the notes after them.", "values": {"net_doping_per_cm3": [1e+18, 1e+19, 1e+20, 1e+21], "seebeck_coefficient_microvolt_per_K": {"300 K": [847, 649, 451, 255], "600 K": [909, 711, 512, 314], "900 K": [941, 743, 544, 346]}, "seebeck_coefficient_with_scattering_by_density_of_states_microvolt_per_K": {"300 K": [780, 582, 384, 193], "600 K": [890, 692, 494, 299], "900 K": [962, 764, 566, 370]}, "seebeck_coefficient_by_axis_microvolt_per_K": {"a": {"300 K": [858, 659, 461, 265], "600 K": [920, 722, 524, 325], "900 K": [953, 755, 557, 358]}, "c": {"300 K": [829, 631, 433, 237], "600 K": [884, 685, 487, 288], "900 K": [907, 709, 510, 311]}}, "conductivity_over_relaxation_time_1e18_per_ohm_m_s": {"300 K": [0.0034, 0.034, 0.33, 3.2], "600 K": [0.0019, 0.019, 0.19, 1.8], "900 K": [0.0014, 0.014, 0.14, 1.4]}, "conductivity_over_relaxation_time_by_axis_1e18_per_ohm_m_s": {"a": {"300 K": [0.0032, 0.032, 0.32, 3.1], "600 K": [0.002, 0.02, 0.2, 1.9], "900 K": [0.0016, 0.016, 0.16, 1.5]}, "c": {"300 K": [0.0036, 0.036, 0.36, 3.3], "600 K": [0.0017, 0.017, 0.17, 1.7], "900 K": [0.0011, 0.011, 0.11, 1.1]}}, "fermi_level_below_the_valence_band_top_eV": {"300 K": [-0.2, -0.14, -0.08, -0.02], "600 K": [-0.46, -0.34, -0.22, -0.1], "900 K": [-0.73, -0.55, -0.37, -0.19]}, "conductivity_mass_in_electron_masses": {"300 K": [8.4, 8.4, 8.4, 8.9], "600 K": [15, 15, 15, 15], "900 K": [20, 20, 20, 20]}, "seebeck_mass_in_electron_masses": {"300 K": [16, 16, 15, 15], "600 K": [12, 12, 12, 12], "900 K": [11, 11, 11, 11]}, "highest_power_factor_over_relaxation_time_1e10_W_per_m_K2_s": {"300 K": 21, "600 K": 18, "900 K": 17}, "doping_at_that_power_factor_per_cm3": {"300 K": 1e+21, "600 K": 1e+21, "900 K": 1e+21}, "seebeck_coefficient_at_that_power_factor_microvolt_per_K": {"300 K": 255, "600 K": 314, "900 K": 346}, "gap_of_these_bands_eV": 9.14}, "structure": {"cell": {"a": 4.494, "c": 6.913}, "sites": [["Be", "2a", 0, 0, 0], ["S", "2c", 0, 0.5, 0.25], ["O", "8g", 0.1371, 0.2665, 0.13]], "relaxed_in": "r²SCAN", "starting_structure": "a measured one from the Crystallography Open Database"}, "ground_state": {"method": "r²SCAN", "program": "dft", "energy_above_hull_meV_per_atom": 0, "magnetic_order": "none"}, "notes_on_the_results": {"notes": ["The holes are so heavy that they may hop rather than move in bands, which the calculation assumes.", "The bands are r²SCAN's, corrected by a fit to HSE06's own levels at 62 k-points. Near the edges the fit misses a point that is left out of it by about 1 meV, on average.", "The bands have a gap of 9.14 eV, against a gap of 7.89 eV in r²SCAN with spin–orbit coupling.", "Within 0.3 eV of their top, the valence bands have maxima at the zone-boundary point k = (0.5, 0, 0.5) (4 valleys), at a point near k = (0.45, 0.36, 0) (4 valleys, 0.03 eV lower), at the zone-boundary point k = (0, 0, 1) (one valley, shared by 2 bands, 0.05 eV lower), at the zone-boundary point k = (0.5, 0.5, 0) (2 valleys, 0.14 eV lower) and further off at other points. Here k is in the reciprocal axes of the conventional cell. Valleys with a barrier of under 15 meV between them count as one.", "The highest power factor is sought among the dopings of 10¹⁷ to 10²¹ per cm³ that give the coefficient the carriers' own sign, and leave the Fermi level within 0.5 eV of the gap. At 300, 600 and 900 K it is still rising at one of those limits."]}, "run_times": {"this_property": ["r²SCAN+SOC single point with band energies, 2 runs (6 atoms, 5×5×5 k-mesh): 8 s (bands at 87 k-points) and 12 s (bands at 69 k-points) on 16 vCPUs (Intel Xeon).", "r²SCAN+SOC single point with band energies, 2 runs (6 atoms, 5×5×5 k-mesh): 11 s (bands at 15 k-points) and 11 s (bands at 14 k-points) on 4 vCPUs (Intel Xeon).", "Gaussian-process model of a hybrid's correction to the bands, 3 runs: 1 to 2 s each on 4 vCPUs (AMD EPYC), summing to 5 s.", "HSE06+SOC single point with band energies, 2 runs (6 atoms, 75 k-points, light settings): 31 s (bands at 20 k-points) and 36 s (bands at 28 k-points) on 16 vCPUs (Intel Xeon).", "BoltzTraP2, band interpolation and Boltzmann transport (6 atoms, 8 bands, 131 irreducible k-points): 9 s on 4 vCPUs (AMD EPYC).", "BoltzTraP2, band interpolation and search for valleys (6 atoms, 8 bands, 131 irreducible k-points): 5 s on 4 vCPUs (AMD EPYC).", "Together these used 26 vCPU-minutes."]}}